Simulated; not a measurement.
{"material": "amorphous SiO₂/largely crystalline HfO₂ with an oxide layer of 75% Ba and 25% Ti", "family": "dipole layers between amorphous silica and largely crystalline hafnia", "design": {"dopant": "Ba", "codopant": "Ti", "share": 25}, "added_cations_1e14_per_cm2": {"Ba": 5.44, "Ti": 1.81}, "method": "Learned potentials made this structure. NEP89 quenched the two films, and PET-MAD relaxed them, and then, with every mass set to 25 u, melted the middle of the stack at 5000 K, held it at 3200 K for 4.5 ps, cooled it to 1400 K in 9 ps and then to 100 K, and relaxed it. r²SCAN at 500 eV (PAW, Γ point, dipole correction) then relaxed it for up to 12 steps, towards 0.12 eV/Å. Atoms tagged 0 stayed where the potentials put them, and those tagged 2 moved as one body. The undoped stacks' and crystalline oxides' values were calculated beforehand in the DFT code, with the same PAW files. A threshold shift is the vacuum step of a blank, which is the same stack with a layer of HfO₂, less this stack's.", "check_against_measurements": "This method missed its check: for six elements, differences between mean shifts were 0.32 V off, where 0.25 was allowed and predicting no change gives 0.44. That supports a large change's direction, and not its size. The other quantities are unchecked. No measured shift was compared for Ba. Measured with Ti alone, in other stacks: about +0.25 V for 1 nm of its oxide (Maeng et al., Applied Physics Letters 96, 082905, 2010).", "limits": "There is no silicon channel, gate metal or fixed charge, and the layer was put at the interface by hand. The potentials have no explicit long-range electrostatics. PET-MAD's energies favour large dipoles more than r²SCAN's do, so it probably exaggerates differences between layers. The slab's free faces can set its gap. The melt's height is fixed by an assumed volume for each oxide, which the added thickness mostly repeats.", "note": "This is one small glass. Its step scatters from glass to glass by 0.6 to 1.2 V, depending on the layer, so only the mean of many is a prediction. A state's shares are as the DFT code divides it among the atoms, and another division would give other shares.", "zero_of_the_shifts": "The blank only adds HfO₂ to HfO₂, which should shift nothing, yet its vacuum step lies 0.26 ± 0.05 V from that of the stack with no layer, for an unknown cause. So the zero of these shifts is unsure by about that much, and those from the blank were mostly more negative than the measured ones.", "threshold_shift_of_all_cells_V": {"mean": -1.033, "standard_error": 0.081, "cells": 127, "mean_from_the_stack_with_no_layer": -0.768}, "r2SCAN": {"vacuum_step_hafnia_less_silica_eV": 0.103, "slab_gap_eV": 3.316, "highest_filled_state_shares": {"Si": 0.0, "O": 0.95, "Hf": 0.04, "Ba": 0.0, "Ti": 0.0}, "lowest_empty_state_shares": {"Si": 0.01, "O": 0.22, "Hf": 0.01, "Ba": 0.01, "Ti": 0.75}, "threshold_shift_V": -1.629, "largest_force_left_eV_per_angstrom": 0.074, "dopants": {"Ba": {"effective_coordination_number": 5.14, "oxygen_bond_angstrom": 2.68, "share_of_its_oxygens_on_Si": 0.43, "share_of_its_oxygens_on_Hf": 0.68}, "Ti": {"effective_coordination_number": 4.15, "oxygen_bond_angstrom": 1.853, "share_of_its_oxygens_on_Si": 0.5, "share_of_its_oxygens_on_Hf": 0.6}}, "Si_O_Si_bridges": 43, "oxygens_on_one_Si": 10, "O_O_bonds": 0}, "structure_from_the_learned_potentials": {"cell_angstrom": [10.5, 10.5, 30.0], "elements": "Si Si O O Si O Si O Si Si O O O O O O Si O O Si O O Si O O O O O Si O O O O Si O O Si Si O O Si O Si Si O O Si Si O O O O O O Si O O O O O O O Si O O Si O Si Si O O Si O O O Hf Hf O Hf Hf O Hf Hf O O O O O O Hf O O O O O O O O O Hf Hf O O O Hf Hf O O O Hf O O O O Hf O Hf O O Hf Hf O Hf Hf Hf Hf O O O O O Hf O Hf O O O O O Hf O O O Hf O O Ba O Ba O O O Ti Ba Ba O Ti Ba O Ba O O", "tags": "101011110001111000100001101100000001100111100011101010011100011000010001112212221112122122111221222121121112122221211122121121211122221121211122111111111111111111", "positions_angstrom": [[1.988, 6.028, 13.331], [3.743, 7.962, 6.431], [9.976, 7.772, 14.145], [6.683, 7.696, 8.326], [0.701, 8.601, 13.498], [1.205, 7.736, 9.812], [7.964, 9.563, 11.129], [2.719, 5.62, 9.481], [7.82, 4.75, 7.484], [2.595, 2.684, 7.76], [5.491, 1.182, 6.597], [3.557, 0.097, 13.576], [5.672, 7.154, 13.439], [5.919, 1.216, 13.246], [6.705, 9.812, 10.145], [7.615, 5.301, 9.002], [2.109, 6.927, 8.74], [10.08, 1.79, 8.596], [6.319, 6.748, 10.782], [6.416, 6.373, 9.21], [4.412, 10.348, 8.559], [3.906, 3.559, 8.079], [4.159, 0.345, 7.023], [3.745, 9.037, 15.706], [7.383, 8.651, 12.335], [9.396, 4.462, 7.32], [3.657, 2.565, 12.578], [4.567, 0.596, 11.067], [6.806, 7.455, 6.714], [1.114, 6.364, 7.608], [6.284, 1.548, 9.093], [2.072, 2.208, 9.196], [2.573, 7.153, 5.578], [4.028, 4.717, 9.2], [5.128, 5.672, 8.547], [0.543, 5.285, 13.439], [10.477, 8.764, 9.573], [6.64, 1.864, 7.528], [7.368, 5.939, 6.458], [2.961, 5.142, 12.402], [2.823, 10.212, 15.015], [1.725, 7.559, 12.785], [10.11, 0.756, 12.321], [9.496, 8.738, 6.786], [3.752, 9.564, 6.131], [1.523, 3.654, 7.087], [4.45, 1.136, 12.631], [0.754, 1.316, 9.607], [4.553, 4.113, 10.622], [0.493, 5.216, 5.391], [7.874, 6.037, 12.908], [6.892, 3.44, 7.251], [1.398, 9.396, 14.773], [9.544, 8.254, 8.347], [1.056, 6.641, 6.016], [9.277, 8.751, 10.661], [0.754, 10.192, 9.438], [0.374, 1.612, 11.149], [3.296, 7.754, 7.995], [2.926, 1.389, 6.869], [8.011, 1.134, 7.131], [0.345, 9.824, 12.496], [4.165, 4.084, 12.22], [10.473, 7.84, 5.833], [5.292, 7.533, 6.098], [9.605, 1.288, 7.102], [10.063, 10.273, 6.721], [5.454, 0.298, 9.744], [0.107, 3.94, 6.383], [7.954, 8.522, 6.244], [10.096, 2.412, 5.994], [6.806, 7.099, 12.3], [9.823, 0.473, 18.544], [6.08, 5.947, 21.001], [1.768, 4.13, 22.792], [8.488, 0.629, 24.174], [6.977, 7.258, 17.647], [4.487, 7.634, 22.599], [3.241, 0.631, 24.184], [5.902, 2.38, 23.074], [2.944, 8.153, 19.909], [2.065, 6.349, 19.4], [6.436, 5.507, 14.645], [9.739, 4.133, 22.588], [3.68, 1.71, 19.863], [9.738, 0.632, 22.592], [4.537, 2.384, 24.55], [5.486, 9.416, 20.935], [4.487, 0.635, 22.596], [0.655, 5.881, 23.074], [8.516, 2.859, 20.234], [8.271, 2.189, 16.782], [10.116, 5.387, 15.987], [9.736, 7.632, 22.589], [1.768, 7.633, 22.794], [5.931, 2.588, 21.007], [9.786, 2.384, 24.548], [7.346, 9.382, 24.598], [7.345, 5.877, 24.603], [7.831, 0.55, 17.863], [5.902, 9.381, 23.076], [7.575, 0.358, 19.916], [5.336, 6.667, 16.067], [2.095, 2.381, 24.609], [9.627, 7.444, 20.409], [9.407, 0.878, 20.519], [9.868, 3.999, 18.168], [2.096, 9.382, 24.608], [10.414, 9.466, 20.899], [3.24, 7.631, 24.186], [7.017, 0.631, 22.782], [4.487, 4.138, 22.598], [1.767, 0.631, 22.796], [5.114, 4.105, 19.164], [0.654, 2.381, 23.077], [0.468, 7.532, 18.95], [3.738, 3.76, 20.471], [3.548, 5.823, 20.657], [9.786, 9.377, 24.548], [8.491, 7.627, 24.175], [7.022, 4.386, 20.132], [7.344, 2.378, 24.597], [8.34, 4.262, 16.782], [4.752, 7.535, 20.46], [0.654, 9.38, 23.077], [10.243, 4.055, 20.104], [7.018, 4.131, 22.784], [5.364, 7.677, 18.583], [7.879, 6.554, 15.792], [5.836, 0.935, 18.178], [7.014, 7.629, 22.79], [3.24, 4.131, 24.185], [9.786, 5.878, 24.545], [8.49, 4.128, 24.173], [0.615, 5.929, 20.918], [1.991, 4.194, 19.45], [4.537, 5.882, 24.56], [7.326, 5.278, 18.227], [2.094, 5.882, 24.605], [5.504, 0.805, 20.177], [8.733, 5.516, 20.432], [8.316, 7.858, 18.968], [4.539, 9.384, 24.554], [5.9, 5.879, 23.081], [8.377, 4.281, 14.57], [9.89, 1.641, 13.604], [7.677, 3.001, 12.425], [6.307, 4.104, 16.017], [6.225, 9.491, 14.63], [7.588, 9.338, 16.834], [2.738, 6.223, 14.763], [2.68, 6.622, 17.462], [3.607, 7.158, 16.069], [10.11, 8.212, 16.778], [0.369, 2.461, 15.759], [0.462, 2.231, 20.887], [9.513, 5.819, 14.384], [4.49, 2.794, 17.061], [2.558, 0.979, 15.951], [1.933, 10.355, 19.411], [8.571, 0.465, 11.703], [5.463, 4.381, 13.134]]}, "structure_after_r2SCAN": {"cell_angstrom": [10.5, 10.5, 30.0], "elements": "Si Si O O Si O Si O Si Si O O O O O O Si O O Si O O Si O O O O O Si O O O O Si O O Si Si O O Si O Si Si O O Si Si O O O O O O Si O O O O O O O Si O O Si O Si Si O O Si O O O Hf Hf O Hf Hf O Hf Hf O O O O O O Hf O O O O O O O O O Hf Hf O O O Hf Hf O O O Hf O O O O Hf O Hf O O Hf Hf O Hf Hf Hf Hf O O O O O Hf O Hf O O O O O Hf O O O Hf O O Ba O Ba O O O Ti Ba Ba O Ti Ba O Ba O O", "tags": "101011110001111000100001101100000001100111100011101010011100011000010001112212221112122122111221222121121112122221211122121121211122221121211122111111111111111111", "positions_angstrom": [[1.978, 6.073, 13.325], [3.743, 7.962, 6.431], [9.939, 7.863, 14.061], [6.683, 7.696, 8.326], [0.697, 8.654, 13.446], [1.203, 7.743, 9.801], [7.965, 9.596, 11.136], [2.714, 5.615, 9.465], [7.82, 4.75, 7.484], [2.595, 2.684, 7.76], [5.491, 1.182, 6.597], [3.493, 0.165, 13.564], [5.584, 7.209, 13.355], [5.877, 1.241, 13.246], [6.704, 9.831, 10.145], [7.615, 5.301, 9.002], [2.109, 6.927, 8.74], [10.08, 1.79, 8.596], [6.303, 6.776, 10.759], [6.416, 6.373, 9.21], [4.412, 10.348, 8.559], [3.906, 3.559, 8.079], [4.159, 0.345, 7.023], [3.677, 9.138, 15.707], [7.367, 8.687, 12.329], [9.396, 4.462, 7.32], [3.632, 2.604, 12.555], [4.552, 0.615, 11.063], [6.806, 7.455, 6.714], [1.114, 6.364, 7.608], [6.284, 1.548, 9.093], [2.072, 2.208, 9.196], [2.573, 7.153, 5.578], [4.028, 4.717, 9.2], [5.128, 5.672, 8.547], [0.526, 5.364, 13.471], [10.474, 8.775, 9.581], [6.64, 1.864, 7.528], [7.368, 5.939, 6.458], [2.923, 5.167, 12.38], [2.754, 10.295, 15.003], [1.737, 7.606, 12.77], [10.119, 0.796, 12.325], [9.496, 8.738, 6.786], [3.752, 9.564, 6.131], [1.523, 3.654, 7.087], [4.412, 1.174, 12.622], [0.752, 1.327, 9.619], [4.546, 4.125, 10.616], [0.493, 5.216, 5.391], [7.823, 6.09, 12.889], [6.892, 3.44, 7.251], [1.351, 9.461, 14.732], [9.544, 8.254, 8.347], [1.056, 6.641, 6.016], [9.264, 8.767, 10.652], [0.751, 10.203, 9.438], [0.365, 1.663, 11.145], [3.296, 7.754, 7.995], [2.926, 1.389, 6.869], [8.011, 1.134, 7.131], [0.378, 9.868, 12.423], [4.141, 4.122, 12.212], [10.473, 7.84, 5.833], [5.292, 7.533, 6.098], [9.605, 1.288, 7.102], [10.063, 10.273, 6.721], [5.448, 0.308, 9.753], [0.107, 3.94, 6.383], [7.954, 8.522, 6.244], [10.096, 2.412, 5.994], [6.765, 7.148, 12.273], [9.767, 0.647, 18.432], [6.04, 6.15, 20.914], [1.708, 4.333, 22.704], [8.428, 0.832, 24.086], [6.944, 7.422, 17.581], [4.426, 7.838, 22.51], [3.181, 0.834, 24.095], [5.842, 2.584, 22.985], [2.907, 8.333, 19.812], [2.024, 6.522, 19.354], [6.379, 5.622, 14.624], [9.679, 4.336, 22.499], [3.642, 1.91, 19.727], [9.678, 0.835, 22.503], [4.477, 2.587, 24.462], [5.444, 9.607, 20.843], [4.427, 0.838, 22.507], [0.595, 6.084, 22.985], [8.461, 3.057, 20.157], [8.177, 2.318, 16.712], [10.041, 5.583, 16.002], [9.676, 7.835, 22.5], [1.707, 7.836, 22.705], [5.842, 2.799, 20.918], [9.725, 2.587, 24.459], [7.285, 9.585, 24.509], [7.285, 6.08, 24.514], [7.755, 0.687, 17.796], [5.842, 9.584, 22.987], [7.52, 0.58, 19.846], [5.315, 6.832, 16.006], [2.035, 2.584, 24.521], [9.595, 7.643, 20.316], [9.368, 1.062, 20.428], [9.845, 4.064, 18.082], [2.036, 9.585, 24.52], [10.377, 9.664, 20.802], [3.18, 7.834, 24.097], [6.957, 0.834, 22.694], [4.427, 4.342, 22.51], [1.707, 0.834, 22.707], [5.09, 4.308, 19.066], [0.594, 2.584, 22.989], [0.433, 7.718, 18.856], [3.729, 3.954, 20.396], [3.528, 6.007, 20.567], [9.726, 9.58, 24.46], [8.431, 7.831, 24.086], [6.987, 4.586, 20.076], [7.284, 2.582, 24.508], [8.286, 4.392, 16.759], [4.714, 7.734, 20.372], [0.594, 9.583, 22.988], [10.206, 4.233, 20.027], [6.957, 4.334, 22.695], [5.333, 7.874, 18.489], [7.815, 6.726, 15.686], [5.765, 1.073, 18.094], [6.954, 7.832, 22.702], [3.18, 4.334, 24.096], [9.726, 6.082, 24.456], [8.43, 4.332, 24.084], [0.572, 6.125, 20.836], [1.951, 4.375, 19.382], [4.477, 6.085, 24.471], [7.31, 5.462, 18.159], [2.034, 6.085, 24.516], [5.457, 0.996, 20.104], [8.709, 5.707, 20.318], [8.273, 8.06, 18.896], [4.479, 9.587, 24.466], [5.84, 6.082, 22.993], [8.352, 4.381, 14.591], [9.9, 1.643, 13.634], [7.672, 3.004, 12.556], [6.237, 4.244, 15.996], [6.135, 9.501, 14.609], [7.549, 9.485, 16.745], [2.759, 6.256, 14.738], [2.669, 6.702, 17.419], [3.575, 7.257, 16.038], [10.055, 8.397, 16.707], [0.291, 2.518, 15.91], [0.41, 2.415, 20.795], [9.472, 5.929, 14.375], [4.39, 2.942, 17.037], [2.467, 1.05, 15.946], [1.9, 10.529, 19.31], [8.581, 0.497, 11.696], [5.434, 4.427, 13.118]]}, "run_times": ["melt and quench of 2 cells with the learned potential PET-MAD, 64 runs (162 atoms): 2,388 to 5,431 s each on 4 vCPUs (AMD EPYC, Intel Xeon).", "r²SCAN relaxation, 127 runs (162 atoms): 102 to 823 s each on 16 vCPUs (AMD EPYC, Intel Xeon).", "HSE06 single point, 4 runs (162 atoms): 502 to 1,070 s each on 16 vCPUs (AMD EPYC, Intel Xeon)."]}